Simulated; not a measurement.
{"formula": "CuAs2O6", "space_group": "C2/m", "property": "dielectric response", "method": {"name": "r²SCAN finite displacements for the vibrations and the Born charges, by forces and Berry phases, and HSE06 perturbation theory for the electronic permittivity, at 0 K, in its magnetic order", "program": "dft", "known_error": "In our tests of this method on magnetic insulators in which HSE06 gave a value, most of them with a U, the electronic permittivity was typically 5% from the measured one (12 crystals, whose mean errors reached 10%), and the static one typically 7% (15, many measured at room temperature, whose mean errors reached 21%)."}, "notes": ["Perturbation theory here doesn't take r²SCAN with spin, so the electronic permittivity is HSE06's, on the same structure.", "The indices and the reflectance, at normal incidence, hold well below the gap and above the vibrations, and the polarisability is by Clausius and Mossotti's relation. A single permittivity is a mean over directions, and the single index and the reflectance follow from the mean electronic permittivity. The principal indices are listed lowest first, and the birefringence is their spread.", "Tensors have x along a and y in the plane of a and b, and a Born tensor is that of the atom at its site's listed position, with a row for each direction of the field. An element's sites are numbered in the structure's order.", "The listed frequencies are harmonic, at Γ and transverse, with each degenerate set given once. Stability away from Γ wasn't calculated.", "The remaining notes are on the crystal's structure and ground state.", "r²SCAN can choose the wrong magnetic order, or give one to a crystal that really has none."], "caution": "Some of these results are doubtful; see the notes after them.", "values": {"static_permittivity": 10.4, "electronic_permittivity": 3.92, "ionic_permittivity": 6.46, "refractive_index": 1.98, "principal_refractive_indices": [1.882, 2.007, 2.05], "birefringence": 0.168, "reflectance_below_the_gap": 0.108, "electronic_polarisability_Å3_per_formula_unit": 10.5, "static_permittivity_tensor": [[11.2, 0, -0.08], [0, 10.6, 0], [-0.08, 0, 9.35]], "electronic_permittivity_tensor": [[3.96, 0, 0.16], [0, 4.2, 0], [0.16, 0, 3.61]], "born_charges_e": [{"site": "Cu", "mean": 2.44, "tensor": [[2.0, 0, 0.19], [0, 2.54, 0], [0.21, 0, 2.78]]}, {"site": "As", "mean": 4.5, "tensor": [[4.98, 0, 0.31], [0, 5.0, 0], [0.04, 0, 3.53]]}, {"site": "O1", "mean": -1.81, "tensor": [[-1.64, 0, 0.27], [0, -2.33, 0], [0.38, 0, -1.45]]}, {"site": "O2", "mean": -1.96, "tensor": [[-2.17, 0.22, -0.33], [0.25, -1.97, -0.59], [-0.26, -0.62, -1.74]]}], "infrared_active_frequencies_cm-1": [126, 210, 220, 353, 368, 379, 540, 549, 608, 611, 643, 715], "permittivity_that_each_adds": [0.81, 0.7, 0.2, 0.01, 1.33, 0.84, 0.89, 1.08, 0.0, 0.3, 0.29, 0.01], "other_optical_frequencies_cm-1": [186, 310, 317, 404, 419, 440, 527, 557, 627, 717, 728, 764], "highest_polar_longitudinal_frequency_cm-1": 781}, "structure": {"cell": {"a": 4.89, "b": 8.124, "c": 4.526, "beta": 96.08}, "sites": [["Cu", "2a", 0, 0, 0], ["As", "4h", 0, 0.334, 0.5], ["O", "4i", 0.3878, 0, 0.7229], ["O", "8j", 0.1623, 0.1807, 0.2749]], "relaxed_in": "r²SCAN", "starting_structure": "a calculated one, made by putting other elements into a structure from the Materials Project or the Crystallography Open Database and relaxing it with the learned potential PET-OMat"}, "ground_state": {"method": "r²SCAN", "program": "dft", "energy_above_hull_meV_per_atom": 0, "magnetic_order": "antiferromagnetic"}, "notes_on_the_results": {"notes": ["Of the 6.46 that the ions add to the mean permittivity, 1.33 comes from the vibration at 368 cm⁻¹ (kinetic energy 78% O and 21% As), 1.08 from that at 549 cm⁻¹ (81% O and 18% As) and 0.89 from that at 540 cm⁻¹ (83% O and 17% As). The lowest vibration that adds 0.1 or more is at 126 cm⁻¹ (79% Cu and 14% As), and adds 0.81. The polar vibrations' mean frequency, weighted by what each adds and taken over inverse squares, is 261 cm⁻¹.", "The lowest optical vibration's kinetic energy is 79% Cu and 14% As, and the highest one's 96% O.", "Where the gap without exact exchange is narrow or closed, as it is here, HSE06's electronic permittivity can be far off.", "The structure's symmetry forbids piezoelectricity.", "For comparison, the crystal was relaxed again and calculated wholly in PBEsol, with a U of 7 eV on Cu. Its volume there is 0.5% larger. Its gap on the k-mesh is then 1.52 eV. That gives a mean electronic permittivity of 4.79 and a static one of 11.9, with the lowest vibration at 116 cm⁻¹. That relaxation, and any run in PBEsol with phonons or Berry phases, count in this record's times, but not in its values.", "The remaining notes are on the crystal's structure and ground state.", "The crystal's relaxation began in space group P-31m with 9 atoms in the primitive cell, and didn't keep that symmetry.", "Learned potentials relaxed some other structures of this formula and put them higher, and DFT didn't calculate them, so one may still be lower.", "Against the structure on which the magnetic orders were first compared, the lowest one's relaxation strains the crystal by up to 6.8% and shifts atoms by up to 0.12 Å.", "Without a U, the gap in r²SCAN of a compound with moments on an open d shell can be several times too narrow."]}, "run_times": {"this_property": ["r²SCAN finite-difference Γ-point phonons with their ground state (18 atoms, 126 k-points, spin-polarised): 4.7 min on 16 vCPUs (AMD EPYC).", "r²SCAN single point with Berry-phase polarisation, 16 runs (18 atoms, 320 k-points, spin-polarised): 15 to 63 s each on 16 vCPUs, summing to 12 min.", "HSE06 single point (18 atoms, 48 k-points, spin-polarised): 51 s on 16 vCPUs (Intel Xeon).", "HSE06 DFPT permittivity and Born charges with their ground state (18 atoms, 48 k-points, further k-points of its own for the field's response, spin-polarised): 3.9 min on 32 vCPUs (AMD EPYC).", "PBEsol+U single point, 5 runs (18 atoms, spin-polarised): from 6 s (36 k-points, light settings) to 41 s (224 k-points) on 4 vCPUs (Intel Xeon), summing to 81 s.", "PBEsol+U search for the lowest filling of the orbitals, 2 runs (18 atoms, spin-polarised, light settings): 2 s (18 k-points) and 30 s (20 k-points) on 4 vCPUs (AMD EPYC 9R45).", "PBEsol+U relaxation (18 atoms, 60 k-points, spin-polarised, 7 steps): 43 s on 4 vCPUs (Intel Xeon Platinum 8259CL).", "PBEsol+U single point with band energies, 2 runs (18 atoms, 224 k-points, spin-polarised): 37 s (bands at 129 k-points) and 75 s (bands at 35 k-points) on 4 vCPUs (Intel Xeon).", "PBEsol+U DFPT Γ-point phonons, permittivity and Born charges with their ground state (18 atoms, 90 k-points, further k-points of its own for the field's response, spin-polarised): 93 s on 16 vCPUs (AMD EPYC).", "Together these used 7.6 vCPU-hours."]}}